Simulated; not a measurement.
{"material": "amorphous Tb₀.₈Si₀.₂O₀.₉₇N₀.₄₂ on monolayer MoS₂", "family": "amorphous insulators on monolayer channels", "design": {"channel": "MoS2", "host": "Tb", "guest": "Si", "share": 0.2, "nitrogen": 0.3}, "what": "one periodic stack of amorphous Tb₀.₈Si₀.₂O₀.₉₇N₀.₄₂ and monolayer MoS₂, with two interfaces", "formula": "Mo12Tb40H8N22O51S24Si10", "method": "A stack is periodic, with one perfect trigonal prismatic sheet of 12 formula units between the two faces of a film of the insulator. The film was melted and quenched alone by the learned potential PET-MAD, with every mass set to 25 u, and four hydrogens on each face, which extra anions balance (two H₂O in an oxide). Restraints kept it within 21 Å, the anions apart, and each hydrogen on an anion near its face. That potential, with D3's dispersion, laid the sheet on the film and set the stack's height. Then r²SCAN+rVV10 relaxed its atoms for up to about eight steps at Γ, and r²SCAN at one other k-point lined up the sheet and the film's middle by the potentials at their atoms. The insulator's edges are medians over 6 cells of the glass alone, which PET-MAD quenched and r²SCAN relaxed. They are from PBE0 with 1/ε∞ of exact exchange, in one snapshot of PET-MAD's zero-point and 300 K vibrations. The sheet is cut from the 2H crystal, as r²SCAN+rVV10 relaxes that. Its edges are the free sheet's in HSE06, each moved as spin–orbit coupling moves r²SCAN's. The code is our DFT code, but for the crystal, the spin–orbit shifts and the glass's ε∞, which are VASP's.", "check_against_measurements": {"summary": "This method failed its check, against 20 barriers for holes by photoemission on MoS₂ and WS₂ of one or more layers. A change of insulator was 1.31 eV off (root mean square), where 0.5 was allowed and predicting no change gives 1.28. The values were 1.0 eV off, and the worst, one each of TiO₂ and ZnO, 2.5 eV. Three changes of channel on silica were 0.95 eV off, against 0.57. Six conduction edges by internal photoemission were from 0.4 eV too low to 1.4 eV too high. These figures are from before hydrogen was tethered to the anions in the melt. The channel's gap, which the barrier for electrons subtracts, is unchecked, as are the density, the permittivity and the bonds.", "properties": {}}, "known_limit": "Where our DFT code holds a lanthanide's 4f shell in the core, it uses pslibrary's PAW files with an added f projector. That projector was set by agreement with VASP, so a repeat in VASP isn't wholly independent.", "caveats": ["The barriers rest on the dipoles of the film's faces, which the potential and the assumed amount of hydrogen set, and the standard errors leave that out. The potential feels no long-range field, and nothing keeps a film unpolarised. So a stack's barriers are for the film's middle, between faces whose own can differ by 2 eV. An insulator that is grown on a sheet may meet it quite differently, and its screening of the sheet's gap isn't included.", "A stack has a gap if r²SCAN gives it over 0.3 eV at its one k-point. The others are averaged in, and the mean is unsound if they are the majority.", "The learned potential treated Tb as Y. DFT has Tb with its 4f shell in the core, so the edges leave out any 4f levels.", "By our own rule, a cell is partly crystallised if its cations' strongest Bragg peak is over half a perfect crystal's. Glassy ones have 0.15 to 0.4 of it, and some lie between.", "The hybrid's gaps of these glasses can miss those of real films by about 2 eV either way. Silica's is 9.9 eV against a measured 8.9 (Afanas'ev and Stesmans, 2000).", "The quick quench leaves defects in some films, such as molecules of water, or silicon with under four anions."], "this_stack": {"electron_barrier_ev": null, "hole_barrier_ev": null, "r2scan_gap_at_one_k_point_ev": 0.08}, "mean_of_all_stacks": {"electron_barrier_ev": null, "hole_barrier_ev": null, "percent_with_a_gap": 25.0}, "partly_crystallised": false, "strongest_bragg_peak_of_the_cations": 0.301, "closest_pair_across_without_hydrogen": {"atoms": "S–O", "angstrom": 2.83}, "hydrogens_on_no_anion": 0, "oxygens_with_two_or_more_hydrogens": 0, "silicons_with_under_four_anions": 1, "quench_ps": 14.4, "structure_from_learned_potential": {"lattice_angstrom": [[11.0, 0.0, 0.0], [-5.5, 9.526, 0.0], [0.0, 0.0, 25.423]], "sites_fractional": [["Mo", 0.1664, 0.6893, 0.0583], ["S", 0.8298, 0.3552, 0.9953], ["S", 0.8321, 0.3563, 0.1176], ["Mo", 0.3297, 0.019, 0.0584], ["S", 0.9998, 0.6878, 0.9974], ["S", 0.9976, 0.6889, 0.1186], ["Mo", 0.1617, 0.1867, 0.0568], ["S", 0.8278, 0.8522, 0.996], ["S", 0.8304, 0.855, 0.1183], ["Mo", 0.3298, 0.5207, 0.0579], ["S", 0.9966, 0.1872, 0.995], ["S", 0.9955, 0.1874, 0.1175], ["Mo", 0.4966, 0.8541, 0.0577], ["S", 0.1653, 0.5237, 0.9965], ["S", 0.1613, 0.5189, 0.1183], ["Mo", 0.492, 0.35, 0.0595], ["S", 0.1643, 0.0203, 0.996], ["S", 0.1619, 0.0217, 0.1182], ["Mo", 0.6614, 0.6875, 0.0585], ["S", 0.3294, 0.3539, 0.9969], ["S", 0.3252, 0.3519, 0.1192], ["Mo", 0.8296, 0.0211, 0.0566], ["S", 0.4966, 0.6875, 0.9968], ["S", 0.4958, 0.6876, 0.1196], ["Mo", 0.663, 0.1869, 0.0576], ["S", 0.3306, 0.8543, 0.9966], ["S", 0.3321, 0.8542, 0.1192], ["Mo", 0.8311, 0.5211, 0.0577], ["S", 0.4954, 0.1867, 0.9972], ["S", 0.4959, 0.1857, 0.1202], ["Mo", 0.9971, 0.8547, 0.0568], ["S", 0.6588, 0.5171, 0.0], ["S", 0.6626, 0.52, 0.1197], ["Mo", 0.9968, 0.3538, 0.0563], ["S", 0.6623, 0.0206, 0.9961], ["S", 0.6646, 0.0211, 0.1187], ["Tb", 0.9961, 0.4316, 0.2467], ["Tb", 0.5424, 0.7742, 0.6467], ["O", 0.9023, 0.1584, 0.7196], ["Tb", 0.5938, 0.1221, 0.5776], ["O", 0.7784, 0.8984, 0.6106], ["Tb", 0.4908, 0.5134, 0.3058], ["N", 0.7181, 0.3912, 0.5221], ["O", 0.626, 0.0015, 0.3457], ["Tb", 0.178, 0.291, 0.8697], ["Tb", 0.6614, 0.7126, 0.7595], ["O", 0.8317, 0.2094, 0.4404], ["Tb", 0.4093, 0.1595, 0.7854], ["O", 0.3883, 0.9061, 0.4284], ["O", 0.3574, 0.2336, 0.8727], ["N", 0.473, 0.6652, 0.4587], ["Tb", 0.9848, 0.2609, 0.5065], ["Tb", 0.3842, 0.8043, 0.7706], ["Tb", 0.2614, 0.9914, 0.6715], ["O", 0.1695, 0.3074, 0.7835], ["O", 0.7822, 0.7037, 0.5091], ["Tb", 0.9882, 0.1601, 0.6417], ["Si", 0.1614, 0.6394, 0.6849], ["Tb", 0.8825, 0.8334, 0.8681], ["Tb", 0.2207, 0.5291, 0.5849], ["O", 0.0231, 0.4832, 0.5349], ["O", 0.3341, 0.7487, 0.5299], ["O", 0.559, 0.5988, 0.6876], ["Tb", 0.3336, 0.4429, 0.7137], ["N", 0.2233, 0.6453, 0.2451], ["O", 0.7553, 0.5543, 0.7437], ["Si", 0.5009, 0.2958, 0.3674], ["O", 0.3512, 0.0482, 0.5841], ["O", 0.7884, 0.262, 0.2282], ["O", 0.3499, 0.9545, 0.8308], ["O", 0.0428, 0.5016, 0.651], ["O", 0.8029, 0.6116, 0.8991], ["N", 0.4, 0.116, 0.351], ["Tb", 0.8437, 0.5753, 0.3324], ["O", 0.1164, 0.7654, 0.6746], ["Tb", 0.9878, 0.3043, 0.3797], ["Si", 0.313, 0.9583, 0.3834], ["O", 0.1732, 0.4762, 0.4161], ["O", 0.6845, 0.2728, 0.6439], ["O", 0.0153, 0.0688, 0.8568], ["O", 0.3866, 0.5013, 0.8832], ["Tb", 0.3324, 0.6808, 0.3948], ["O", 0.1847, 0.0191, 0.7484], ["N", 0.8749, 0.989, 0.244], ["O", 0.1948, 0.3369, 0.6469], ["Si", 0.7302, 0.4249, 0.7851], ["Tb", 0.023, 0.8977, 0.2236], ["Si", 0.7769, 0.9903, 0.5583], ["Tb", 0.2976, 0.9228, 0.5108], ["O", 0.4144, 0.7597, 0.8553], ["Tb", 0.9939, 0.7166, 0.7618], ["O", 0.4274, 0.6018, 0.7842], ["O", 0.067, 0.8267, 0.5191], ["O", 0.2688, 0.8255, 0.3427], ["O", 0.802, 0.5942, 0.6112], ["Tb", 0.9754, 0.9207, 0.4562], ["N", 0.3905, 0.3641, 0.3757], ["N", 0.6068, 0.376, 0.3144], ["N", 0.9043, 0.4003, 0.325], ["Si", 0.4834, 0.7462, 0.5175], ["N", 0.2416, 0.9112, 0.2302], ["N", 0.888, 0.4848, 0.8104], ["Tb", 0.6609, 0.0974, 0.7066], ["Tb", 0.9137, 0.5932, 0.4863], ["Tb", 0.1877, 0.1444, 0.3648], ["N", 0.9764, 0.6761, 0.2575], ["N", 0.0867, 0.4401, 0.8679], ["N", 0.1487, 0.0874, 0.2729], ["Tb", 0.3723, 0.1448, 0.2532], ["Si", 0.5725, 0.2913, 0.4841], ["Tb", 0.3068, 0.3958, 0.4594], ["O", 0.0674, 0.7807, 0.8512], ["N", 0.447, 0.3307, 0.5018], ["O", 0.5658, 0.9794, 0.6372], ["N", 0.8364, 0.1634, 0.5769], ["Tb", 0.9283, 0.8233, 0.586], ["Si", 0.0218, 0.1358, 0.2729], ["Tb", 0.6767, 0.6698, 0.4244], ["O", 0.1858, 0.9647, 0.4155], ["Tb", 0.9733, 0.5652, 0.8873], ["O", 0.7017, 0.6821, 0.3327], ["O", 0.4554, 0.698, 0.3246], ["O", 0.9159, 0.0033, 0.5261], ["N", 0.3178, 0.6612, 0.6659], ["O", 0.6276, 0.6943, 0.8529], ["O", 0.6021, 0.871, 0.7336], ["Si", 0.1464, 0.7456, 0.2467], ["O", 0.6033, 0.316, 0.419], ["O", 0.595, 0.39, 0.8216], ["O", 0.4781, 0.3786, 0.6137], ["O", 0.0799, 0.2921, 0.2487], ["N", 0.1969, 0.3489, 0.5375], ["N", 0.6213, 0.9197, 0.5244], ["Tb", 0.0296, 0.4081, 0.7804], ["Tb", 0.683, 0.2154, 0.3072], ["N", 0.8831, 0.8366, 0.7835], ["O", 0.1021, 0.1786, 0.4395], ["Tb", 0.764, 0.9145, 0.3303], ["N", 0.8865, 0.676, 0.4133], ["Tb", 0.6089, 0.5217, 0.5541], ["Tb", 0.4286, 0.8683, 0.282], ["O", 0.4149, 0.2975, 0.7215], ["O", 0.0931, 0.0301, 0.6274], ["Tb", 0.5767, 0.4781, 0.8921], ["O", 0.5258, 0.1216, 0.4916], ["O", 0.7739, 0.895, 0.4174], ["N", 0.1519, 0.6273, 0.7521], ["O", 0.6637, 0.2772, 0.7522], ["O", 0.4307, 0.011, 0.7281], ["O", 0.386, 0.3636, 0.24], ["O", 0.4833, 0.6485, 0.5678], ["Tb", 0.8633, 0.4297, 0.5972], ["Tb", 0.6412, 0.0155, 0.4382], ["Tb", 0.612, 0.4154, 0.6788], ["Tb", 0.2897, 0.2351, 0.578], ["N", 0.9737, 0.12, 0.3376], ["Tb", 0.0214, 0.0663, 0.7698], ["O", 0.5275, 0.074, 0.2509], ["Si", 0.4563, 0.6426, 0.8473], ["H", 0.2692, 0.6485, 0.2099], ["H", 0.7145, 0.1949, 0.2061], ["H", 0.8244, 0.0042, 0.2135], ["H", 0.29, 0.3425, 0.2334], ["H", 0.3307, 0.1532, 0.895], ["H", 0.1863, 0.5207, 0.8762], ["H", 0.1686, 0.8516, 0.8473], ["H", 0.3826, 0.9264, 0.8612]]}, "structure_after_r2scan": {"lattice_angstrom": [[11.0, 0.0, 0.0], [-5.5, 9.526, 0.0], [0.0, 0.0, 25.423]], "sites_fractional": [["Mo", 0.1585, 0.7068, 0.0586], ["S", 0.8219, 0.3725, 0.9953], ["S", 0.8241, 0.3737, 0.1182], ["Mo", 0.3221, 0.035, 0.059], ["S", 0.9917, 0.7044, 0.9971], ["S", 0.9893, 0.7054, 0.1193], ["Mo", 0.1531, 0.2037, 0.0581], ["S", 0.8212, 0.8693, 0.9955], ["S", 0.8217, 0.8704, 0.1181], ["Mo", 0.3216, 0.5371, 0.0576], ["S", 0.9897, 0.2048, 0.9952], ["S", 0.9862, 0.2043, 0.1189], ["Mo", 0.489, 0.8712, 0.0571], ["S", 0.1566, 0.54, 0.9961], ["S", 0.1535, 0.5354, 0.1188], ["Mo", 0.4854, 0.3682, 0.06], ["S", 0.1572, 0.0379, 0.9967], ["S", 0.1542, 0.0369, 0.1196], ["Mo", 0.6541, 0.7025, 0.0577], ["S", 0.3202, 0.3683, 0.9973], ["S", 0.3183, 0.3705, 0.1198], ["Mo", 0.8229, 0.0384, 0.0568], ["S", 0.4883, 0.7039, 0.9963], ["S", 0.4884, 0.7042, 0.1192], ["Mo", 0.6562, 0.2047, 0.058], ["S", 0.3226, 0.8718, 0.996], ["S", 0.3252, 0.8706, 0.12], ["Mo", 0.8215, 0.5382, 0.0576], ["S", 0.4879, 0.2035, 0.9978], ["S", 0.4889, 0.2024, 0.121], ["Mo", 0.9889, 0.8707, 0.057], ["S", 0.6499, 0.5325, 0.9986], ["S", 0.6549, 0.5372, 0.1203], ["Mo", 0.9884, 0.3707, 0.0566], ["S", 0.6553, 0.0387, 0.9959], ["S", 0.6569, 0.0372, 0.1187], ["Tb", 0.0021, 0.4254, 0.2459], ["Tb", 0.5449, 0.7691, 0.6504], ["O", 0.9023, 0.1626, 0.7231], ["Tb", 0.5954, 0.1177, 0.5776], ["O", 0.7804, 0.8986, 0.6119], ["Tb", 0.4978, 0.5079, 0.3032], ["N", 0.7195, 0.3876, 0.5222], ["O", 0.6276, 0.9946, 0.3437], ["Tb", 0.1895, 0.2912, 0.8685], ["Tb", 0.655, 0.6963, 0.7647], ["O", 0.8327, 0.205, 0.4393], ["Tb", 0.3915, 0.1392, 0.7818], ["O", 0.3944, 0.9023, 0.427], ["O", 0.3918, 0.2433, 0.8671], ["N", 0.4765, 0.6615, 0.4604], ["Tb", 0.9857, 0.2637, 0.5069], ["Tb", 0.3786, 0.7887, 0.7724], ["Tb", 0.2684, 0.9867, 0.6679], ["O", 0.1706, 0.3001, 0.784], ["O", 0.785, 0.7043, 0.5055], ["Tb", 0.9856, 0.158, 0.6434], ["Si", 0.1597, 0.6256, 0.6884], ["Tb", 0.8875, 0.8317, 0.8697], ["Tb", 0.2229, 0.5261, 0.5859], ["O", 0.0248, 0.4804, 0.5374], ["O", 0.3364, 0.7488, 0.5295], ["O", 0.5553, 0.5832, 0.6922], ["Tb", 0.3261, 0.4366, 0.7152], ["N", 0.2316, 0.6426, 0.2447], ["O", 0.8047, 0.5411, 0.7325], ["Si", 0.5071, 0.2926, 0.3662], ["O", 0.3519, 0.0454, 0.5829], ["O", 0.7959, 0.2547, 0.2245], ["O", 0.3318, 0.9402, 0.8325], ["O", 0.0457, 0.4909, 0.6526], ["O", 0.8058, 0.611, 0.9037], ["N", 0.4088, 0.1124, 0.3495], ["Tb", 0.8497, 0.5706, 0.3318], ["O", 0.1277, 0.7591, 0.6747], ["Tb", 0.9928, 0.2991, 0.3797], ["Si", 0.3205, 0.9557, 0.3822], ["O", 0.1766, 0.4724, 0.4166], ["O", 0.6829, 0.265, 0.6464], ["O", 0.0285, 0.0669, 0.857], ["O", 0.3943, 0.5018, 0.8888], ["Tb", 0.338, 0.6773, 0.3955], ["O", 0.1668, 0.9876, 0.7476], ["N", 0.8795, 0.9883, 0.2408], ["O", 0.1962, 0.3336, 0.646], ["Si", 0.7327, 0.4271, 0.7815], ["Tb", 0.0242, 0.8908, 0.221], ["Si", 0.7794, 0.9886, 0.5589], ["Tb", 0.2996, 0.9227, 0.508], ["O", 0.4093, 0.7577, 0.8612], ["Tb", 0.0154, 0.7399, 0.7577], ["O", 0.423, 0.5992, 0.7908], ["O", 0.069, 0.8275, 0.5178], ["O", 0.2764, 0.8252, 0.3405], ["O", 0.8095, 0.5992, 0.6056], ["Tb", 0.9767, 0.9195, 0.4551], ["N", 0.3954, 0.3605, 0.3735], ["N", 0.6138, 0.3719, 0.3132], ["N", 0.9109, 0.3951, 0.323], ["Si", 0.4851, 0.7445, 0.5188], ["N", 0.2444, 0.9065, 0.2235], ["N", 0.8495, 0.431, 0.8234], ["Tb", 0.6546, 0.0915, 0.7093], ["Tb", 0.9161, 0.5933, 0.4881], ["Tb", 0.1926, 0.1395, 0.3649], ["N", 0.9849, 0.6732, 0.2558], ["N", 0.0865, 0.4272, 0.87], ["N", 0.1502, 0.0765, 0.2719], ["Tb", 0.3773, 0.1408, 0.2527], ["Si", 0.577, 0.2875, 0.4831], ["Tb", 0.3091, 0.3911, 0.4598], ["O", 0.0614, 0.7684, 0.8512], ["N", 0.4506, 0.3256, 0.5012], ["O", 0.5563, 0.9715, 0.6397], ["N", 0.8375, 0.1609, 0.5777], ["Tb", 0.9325, 0.8268, 0.5847], ["Si", 0.0255, 0.1288, 0.2725], ["Tb", 0.6765, 0.6616, 0.4235], ["O", 0.1946, 0.9627, 0.4154], ["Tb", 0.9701, 0.5537, 0.8887], ["O", 0.71, 0.6757, 0.3312], ["O", 0.4661, 0.6945, 0.3257], ["O", 0.9171, 0.9997, 0.5265], ["N", 0.3197, 0.6487, 0.6737], ["O", 0.6298, 0.7025, 0.8588], ["O", 0.5997, 0.862, 0.7364], ["Si", 0.1543, 0.7417, 0.2432], ["O", 0.6084, 0.316, 0.4182], ["O", 0.6111, 0.4656, 0.8011], ["O", 0.4843, 0.3775, 0.6127], ["O", 0.0889, 0.287, 0.2489], ["N", 0.2008, 0.3479, 0.5377], ["N", 0.624, 0.9171, 0.5254], ["Tb", 0.0131, 0.3898, 0.7827], ["Tb", 0.6902, 0.2108, 0.3059], ["N", 0.8787, 0.8297, 0.7855], ["O", 0.1052, 0.1754, 0.4386], ["Tb", 0.7651, 0.9051, 0.3288], ["N", 0.8944, 0.6736, 0.4126], ["Tb", 0.6102, 0.5233, 0.553], ["Tb", 0.4395, 0.8642, 0.2823], ["O", 0.3861, 0.263, 0.7141], ["O", 0.0947, 0.028, 0.6296], ["Tb", 0.5874, 0.4787, 0.8843], ["O", 0.5296, 0.118, 0.4903], ["O", 0.7736, 0.8884, 0.416], ["N", 0.1389, 0.6109, 0.7557], ["O", 0.6331, 0.2678, 0.7563], ["O", 0.4241, 0.9963, 0.7299], ["O", 0.3912, 0.3557, 0.2357], ["O", 0.4835, 0.6474, 0.5698], ["Tb", 0.8633, 0.4298, 0.6002], ["Tb", 0.6442, 0.0081, 0.4377], ["Tb", 0.6002, 0.4002, 0.682], ["Tb", 0.289, 0.2323, 0.581], ["N", 0.9761, 0.1119, 0.337], ["Tb", 0.0172, 0.0587, 0.7697], ["O", 0.5357, 0.0701, 0.247], ["Si", 0.4575, 0.6451, 0.8536], ["H", 0.285, 0.6452, 0.2115], ["H", 0.7089, 0.1845, 0.2086], ["H", 0.8267, 0.0161, 0.2152], ["H", 0.2944, 0.3349, 0.2312], ["H", 0.3691, 0.1645, 0.8899], ["H", 0.1834, 0.5129, 0.8784], ["H", 0.1651, 0.8381, 0.8481], ["H", 0.3716, 0.9173, 0.8625]]}, "definitions": "The barrier for holes is the channel's valence edge less the insulator's, and that for electrons is the insulator's conduction edge less the channel's. By our own rule, the glass's valence edge passes over one filled level for every 20 anions, which in oxides usually puts it 0.2 to 0.7 eV under the highest, and with nitrogen can put it further. Its conduction edge passes over up to as many empty levels that are spread over fewer than ten atoms.", "notes_on_the_results": {"why_null": "Most of this design's stacks have no gap, so charge can cross their interfaces and pin the line-up. The mean barriers are left null, as are those of each stack with no gap."}, "run_times": ["r²SCAN and HSE06 on the channel in our DFT code, 2 runs (3 to 12 atoms): 8 to 30 s each on 16 vCPUs (AMD EPYC, Intel Xeon).", "melt, quench and vibrations of the glass with PET-MAD, 6 runs (103 atoms): 1,959 to 2,384 s each on 4 vCPUs (AMD EPYC).", "r²SCAN relaxation of the glass in our DFT code, 6 runs (103 atoms): 159 to 910 s each on 16 vCPUs (AMD EPYC, Intel Xeon).", "levels of the glass in our DFT code, once with HSE06 and twice with dielectric-dependent PBE0, 6 runs (103 atoms): 219 to 368 s each on 16 vCPUs (AMD EPYC).", "melt and quench of the film with PET-MAD, 16 runs (131 atoms): 889 to 2,569 s each on 4 vCPUs (AMD EPYC, Intel Xeon).", "relaxation of the sheet on the film with PET-MAD and D3, 16 runs (167 atoms): 389 to 765 s each on 4 vCPUs (AMD EPYC).", "r²SCAN+rVV10 relaxation of the stack in our DFT code, 16 runs (167 atoms): 89 to 169 s each on 16 vCPUs (AMD EPYC, Intel Xeon)."]}